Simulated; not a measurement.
{"material": "amorphous MgSrO₂ on monolayer WSe₂", "family": "amorphous insulators on monolayer channels", "design": {"channel": "WSe2", "host": "Sr", "guest": "Mg", "share": 0.5, "nitrogen": 0}, "what": "one periodic stack of amorphous MgSrO₂ and monolayer WSe₂, with two interfaces", "formula": "Mg34Sr34W12H8O72Se24", "method": "A stack is periodic, with one perfect trigonal prismatic sheet of 12 formula units between the two faces of a film of the insulator. The film was melted and quenched alone by the learned potential PET-MAD, with every mass set to 25 u, and four hydrogens on each face, which extra anions balance (two H₂O in an oxide). Restraints kept it within 21 Å, the anions apart, and each hydrogen on an anion near its face. That potential, with D3's dispersion, laid the sheet on the film and set the stack's height. Then r²SCAN+rVV10 relaxed its atoms for up to about eight steps at Γ, and r²SCAN at one other k-point lined up the sheet and the film's middle by the potentials at their atoms. The insulator's edges are medians over 6 cells of the glass alone, which PET-MAD quenched and r²SCAN relaxed. They are from PBE0 with 1/ε∞ of exact exchange, in one snapshot of PET-MAD's zero-point and 300 K vibrations. The sheet is cut from the 2H crystal, as r²SCAN+rVV10 relaxes that. Its edges are the free sheet's in HSE06, each moved as spin–orbit coupling moves r²SCAN's. The code is our DFT code, but for the crystal, the spin–orbit shifts and the glass's ε∞, which are VASP's.", "check_against_measurements": {"summary": "This method failed its check, against 20 barriers for holes by photoemission on MoS₂ and WS₂ of one or more layers. A change of insulator was 1.31 eV off (root mean square), where 0.5 was allowed and predicting no change gives 1.28. The values were 1.0 eV off, and the worst, one each of TiO₂ and ZnO, 2.5 eV. Three changes of channel on silica were 0.95 eV off, against 0.57. Six conduction edges by internal photoemission were from 0.4 eV too low to 1.4 eV too high. These figures are from before hydrogen was tethered to the anions in the melt. The channel's gap, which the barrier for electrons subtracts, is unchecked, as are the density, the permittivity and the bonds.", "properties": {}}, "caveats": ["The barriers rest on the dipoles of the film's faces, which the potential and the assumed amount of hydrogen set, and the standard errors leave that out. The potential feels no long-range field, and nothing keeps a film unpolarised. So a stack's barriers are for the film's middle, between faces whose own can differ by 2 eV. An insulator that is grown on a sheet may meet it quite differently, and its screening of the sheet's gap isn't included.", "A stack has a gap if r²SCAN gives it over 0.3 eV at its one k-point. The others are averaged in, and the mean is unsound if they are the majority.", "By our own rule, a cell is partly crystallised if its cations' strongest Bragg peak is over half a perfect crystal's. Glassy ones have 0.15 to 0.4 of it, and some lie between.", "The hybrid's gaps of these glasses can miss those of real films by about 2 eV either way. Silica's is 9.9 eV against a measured 8.9 (Afanas'ev and Stesmans, 2000).", "The quick quench leaves defects in some films, such as molecules of water, or silicon with under four anions."], "this_stack": {"electron_barrier_ev": 2.418, "hole_barrier_ev": 0.739, "r2scan_gap_at_one_k_point_ev": 1.076}, "mean_of_all_stacks": {"electron_barrier_ev": 2.59, "hole_barrier_ev": 0.567, "percent_with_a_gap": 87.5}, "partly_crystallised": false, "strongest_bragg_peak_of_the_cations": 0.192, "closest_pair_across_without_hydrogen": {"atoms": "Se–O", "angstrom": 2.88}, "hydrogens_on_no_anion": 0, "oxygens_with_two_or_more_hydrogens": 0, "quench_ps": 15.6, "structure_from_learned_potential": {"lattice_angstrom": [[11.424, 0.0, 0.0], [-5.712, 9.894, 0.0], [0.0, 0.0, 27.108]], "sites_fractional": [["W", 0.1785, 0.6809, 0.0547], ["Se", 0.8451, 0.3473, 0.9919], ["Se", 0.8436, 0.3436, 0.1155], ["W", 0.3431, 0.0096, 0.0538], ["Se", 0.011, 0.6798, 0.9941], ["Se", 0.0107, 0.679, 0.1162], ["W", 0.1751, 0.1765, 0.0538], ["Se", 0.8454, 0.8447, 0.9923], ["Se", 0.8441, 0.8465, 0.116], ["W", 0.3451, 0.5144, 0.0533], ["Se", 0.0112, 0.1786, 0.9918], ["Se", 0.0106, 0.1778, 0.1156], ["W", 0.5092, 0.8448, 0.053], ["Se", 0.1751, 0.5127, 0.994], ["Se", 0.1768, 0.5113, 0.1148], ["W", 0.5142, 0.347, 0.0534], ["Se", 0.1768, 0.0105, 0.9926], ["Se", 0.1786, 0.0125, 0.1157], ["W", 0.6794, 0.6797, 0.0543], ["Se", 0.3451, 0.3442, 0.9932], ["Se", 0.3439, 0.347, 0.1129], ["W", 0.8462, 0.0121, 0.0534], ["Se", 0.5128, 0.679, 0.992], ["Se", 0.5117, 0.6804, 0.1142], ["W", 0.6796, 0.1794, 0.0528], ["Se", 0.3424, 0.8444, 0.9919], ["Se", 0.3454, 0.8454, 0.1158], ["W", 0.844, 0.5119, 0.0549], ["Se", 0.5104, 0.1779, 0.992], ["Se", 0.5128, 0.1775, 0.1133], ["W", 0.0107, 0.8462, 0.0549], ["Se", 0.6805, 0.5142, 0.9932], ["Se", 0.6771, 0.5123, 0.1161], ["W", 0.0091, 0.3431, 0.054], ["Se", 0.678, 0.011, 0.9916], ["Se", 0.6777, 0.011, 0.1132], ["Sr", 0.9621, 0.692, 0.625], ["O", 0.4809, 0.3812, 0.2841], ["O", 0.0805, 0.5524, 0.642], ["O", 0.6499, 0.6791, 0.7458], ["O", 0.4296, 0.7971, 0.3683], ["O", 0.849, 0.8029, 0.6731], ["O", 0.8546, 0.3526, 0.2528], ["O", 0.1507, 0.9151, 0.6384], ["Sr", 0.2739, 0.8926, 0.5582], ["O", 0.4478, 0.0929, 0.8168], ["O", 0.9723, 0.8742, 0.4236], ["Mg", 0.5455, 0.4975, 0.7794], ["O", 0.5844, 0.8266, 0.2492], ["Sr", 0.7924, 0.3643, 0.427], ["Mg", 0.5192, 0.8712, 0.6149], ["O", 0.605, 0.4261, 0.8959], ["Sr", 0.9063, 0.8496, 0.5078], ["O", 0.4761, 0.8461, 0.5436], ["Mg", 0.6017, 0.535, 0.4449], ["Mg", 0.0338, 0.0905, 0.8148], ["O", 0.8077, 0.5195, 0.691], ["Mg", 0.8166, 0.8606, 0.6096], ["Mg", 0.9008, 0.1193, 0.6171], ["Mg", 0.1646, 0.0753, 0.6056], ["O", 0.0098, 0.4798, 0.4629], ["O", 0.9191, 0.2687, 0.5777], ["Mg", 0.0755, 0.2915, 0.7229], ["O", 0.3427, 0.0615, 0.3815], ["O", 0.3198, 0.8412, 0.7366], ["O", 0.7186, 0.9606, 0.6157], ["O", 0.5958, 0.9751, 0.4415], ["O", 0.4754, 0.4189, 0.4936], ["Mg", 0.95, 0.826, 0.8227], ["Mg", 0.3156, 0.2912, 0.71], ["Mg", 0.5651, 0.2893, 0.8437], ["Sr", 0.042, 0.704, 0.4517], ["Mg", 0.7965, 0.7402, 0.3975], ["O", 0.2943, 0.8758, 0.4656], ["Mg", 0.3204, 0.4464, 0.477], ["O", 0.9008, 0.0848, 0.2508], ["O", 0.4783, 0.6076, 0.8239], ["Mg", 0.6312, 0.4967, 0.3307], ["O", 0.6406, 0.2524, 0.4961], ["Mg", 0.4309, 0.8238, 0.4735], ["Mg", 0.3161, 0.8743, 0.3928], ["O", 0.9211, 0.1557, 0.6874], ["O", 0.5129, 0.3877, 0.7175], ["Sr", 0.0545, 0.3226, 0.2742], ["O", 0.967, 0.6563, 0.8686], ["Sr", 0.4864, 0.2111, 0.6494], ["O", 0.0407, 0.9053, 0.263], ["O", 0.5475, 0.3975, 0.597], ["O", 0.3257, 0.0914, 0.7225], ["O", 0.7759, 0.7421, 0.8538], ["Sr", 0.9646, 0.1424, 0.3942], ["Sr", 0.7975, 0.8539, 0.2853], ["O", 0.0333, 0.7042, 0.5419], ["O", 0.1017, 0.1409, 0.3308], ["Mg", 0.676, 0.378, 0.7361], ["Mg", 0.3765, 0.325, 0.5624], ["O", 0.8728, 0.9545, 0.7827], ["Sr", 0.7067, 0.4688, 0.5334], ["Sr", 0.6992, 0.0918, 0.5262], ["Mg", 0.504, 0.6867, 0.3997], ["Sr", 0.421, 0.6964, 0.7425], ["O", 0.7066, 0.4529, 0.8019], ["Mg", 0.7856, 0.2791, 0.3197], ["Mg", 0.3634, 0.6661, 0.8624], ["Mg", 0.4673, 0.4662, 0.8772], ["Mg", 0.6077, 0.9595, 0.3673], ["O", 0.0014, 0.2302, 0.8481], ["Sr", 0.0701, 0.2047, 0.5199], ["O", 0.6494, 0.092, 0.3161], ["O", 0.4357, 0.9788, 0.6319], ["Sr", 0.6975, 0.0653, 0.2312], ["Mg", 0.304, 0.1401, 0.796], ["Sr", 0.2268, 0.8369, 0.8272], ["Mg", 0.1825, 0.8894, 0.2339], ["O", 0.6614, 0.7292, 0.458], ["O", 0.6476, 0.1977, 0.7207], ["Mg", 0.471, 0.046, 0.7486], ["O", 0.7356, 0.8887, 0.3722], ["Sr", 0.9623, 0.4503, 0.8371], ["Sr", 0.3114, 0.3193, 0.3631], ["O", 0.7477, 0.6983, 0.5717], ["Mg", 0.2924, 0.9256, 0.6793], ["Mg", 0.7581, 0.5709, 0.8628], ["Mg", 0.8215, 0.6764, 0.7309], ["O", 0.3764, 0.6305, 0.4567], ["O", 0.1406, 0.6992, 0.2414], ["O", 0.7002, 0.1965, 0.8585], ["O", 0.3139, 0.4901, 0.8973], ["Sr", 0.5292, 0.6632, 0.5389], ["O", 0.7998, 0.6731, 0.3297], ["Sr", 0.0622, 0.9723, 0.7175], ["O", 0.2658, 0.2512, 0.6392], ["O", 0.9488, 0.3363, 0.3553], ["O", 0.181, 0.3097, 0.4359], ["Sr", 0.4856, 0.1647, 0.3153], ["O", 0.4785, 0.6978, 0.6472], ["O", 0.2746, 0.1256, 0.5444], ["Sr", 0.4087, 0.141, 0.4683], ["Sr", 0.1623, 0.5153, 0.3962], ["O", 0.5282, 0.5331, 0.3815], ["O", 0.1557, 0.197, 0.76], ["Sr", 0.2337, 0.4044, 0.8107], ["O", 0.217, 0.2655, 0.2341], ["Sr", 0.0914, 0.617, 0.7304], ["Sr", 0.1091, 0.9407, 0.3528], ["Sr", 0.3962, 0.2384, 0.2097], ["O", 0.7855, 0.5734, 0.4453], ["O", 0.6005, 0.9238, 0.7875], ["Mg", 0.3534, 0.4404, 0.2631], ["O", 0.408, 0.3307, 0.8215], ["O", 0.2002, 0.6024, 0.8171], ["Sr", 0.261, 0.4908, 0.6342], ["O", 0.8691, 0.0488, 0.4813], ["O", 0.9811, 0.0206, 0.5845], ["O", 0.996, 0.7546, 0.7631], ["Sr", 0.3459, 0.718, 0.287], ["Mg", 0.0754, 0.0911, 0.2597], ["O", 0.2732, 0.4311, 0.548], ["O", 0.1411, 0.729, 0.3635], ["O", 0.4042, 0.843, 0.8777], ["O", 0.6997, 0.3736, 0.3441], ["O", 0.3653, 0.5812, 0.2203], ["Mg", 0.5386, 0.9966, 0.8454], ["O", 0.2681, 0.4844, 0.3177], ["O", 0.361, 0.0353, 0.2435], ["Sr", 0.7311, 0.913, 0.7065], ["Sr", 0.6088, 0.573, 0.6564], ["O", 0.1302, 0.9944, 0.8271], ["O", 0.9777, 0.3749, 0.7549], ["Sr", 0.8661, 0.3401, 0.6649], ["Sr", 0.7972, 0.1495, 0.7794], ["Sr", 0.0684, 0.5015, 0.5456], ["O", 0.266, 0.4461, 0.7195], ["Mg", 0.7253, 0.9149, 0.4438], ["Mg", 0.678, 0.7914, 0.8096], ["Sr", 0.9521, 0.5997, 0.3088], ["H", 0.3598, 0.5708, 0.1852], ["H", 0.1348, 0.6527, 0.2111], ["H", 0.827, 0.3794, 0.2236], ["H", 0.5352, 0.7499, 0.2273], ["H", 0.262, 0.4582, 0.927], ["H", 0.9845, 0.2075, 0.8826], ["H", 0.7295, 0.205, 0.8923], ["H", 0.9882, 0.6823, 0.9028]]}, "structure_after_r2scan": {"lattice_angstrom": [[11.424, 0.0, 0.0], [-5.712, 9.894, 0.0], [0.0, 0.0, 27.108]], "sites_fractional": [["W", 0.2477, 0.7623, 0.0494], ["Se", 0.9123, 0.4252, 0.9873], ["Se", 0.9128, 0.4256, 0.1108], ["W", 0.414, 0.0912, 0.0497], ["Se", 0.0799, 0.7597, 0.9877], ["Se", 0.079, 0.7598, 0.1108], ["W", 0.245, 0.259, 0.0494], ["Se", 0.9111, 0.9241, 0.9865], ["Se", 0.9115, 0.9249, 0.1113], ["W", 0.4128, 0.5927, 0.0495], ["Se", 0.0789, 0.2581, 0.9877], ["Se", 0.0788, 0.2583, 0.1115], ["W", 0.5766, 0.9236, 0.0488], ["Se", 0.2465, 0.5956, 0.9884], ["Se", 0.2447, 0.5931, 0.1105], ["W", 0.5815, 0.4251, 0.05], ["Se", 0.2466, 0.0922, 0.9877], ["Se", 0.2427, 0.0896, 0.1097], ["W", 0.7459, 0.7591, 0.0491], ["Se", 0.4163, 0.4256, 0.9894], ["Se", 0.4126, 0.4249, 0.1108], ["W", 0.9136, 0.0909, 0.0491], ["Se", 0.578, 0.7576, 0.9869], ["Se", 0.579, 0.7589, 0.111], ["W", 0.7456, 0.2589, 0.0491], ["Se", 0.4125, 0.9265, 0.9865], ["Se", 0.4135, 0.9255, 0.1118], ["W", 0.9124, 0.5923, 0.0492], ["Se", 0.5791, 0.2593, 0.9874], ["Se", 0.5814, 0.2582, 0.1114], ["W", 0.0762, 0.9244, 0.0488], ["Se", 0.7448, 0.591, 0.9876], ["Se", 0.7474, 0.5937, 0.1114], ["W", 0.0788, 0.4248, 0.0493], ["Se", 0.7453, 0.0913, 0.9876], ["Se", 0.7461, 0.091, 0.1098], ["Sr", 0.9428, 0.672, 0.6258], ["O", 0.4687, 0.3596, 0.2842], ["O", 0.0601, 0.5302, 0.6434], ["O", 0.6324, 0.6593, 0.7495], ["O", 0.4151, 0.7763, 0.3661], ["O", 0.8292, 0.7825, 0.6748], ["O", 0.8389, 0.3266, 0.2516], ["O", 0.1303, 0.8939, 0.6403], ["Sr", 0.2556, 0.8743, 0.5593], ["O", 0.4246, 0.0701, 0.8205], ["O", 0.9587, 0.8563, 0.4245], ["Mg", 0.5263, 0.4776, 0.7817], ["O", 0.578, 0.8085, 0.2487], ["Sr", 0.7788, 0.3472, 0.428], ["Mg", 0.5004, 0.852, 0.6168], ["O", 0.5846, 0.4079, 0.9007], ["Sr", 0.8906, 0.8298, 0.5089], ["O", 0.4563, 0.8232, 0.5455], ["Mg", 0.5866, 0.5161, 0.4456], ["Mg", 0.0138, 0.0737, 0.8169], ["O", 0.7914, 0.5008, 0.6944], ["Mg", 0.7988, 0.8413, 0.6108], ["Mg", 0.8815, 0.0996, 0.6188], ["Mg", 0.1462, 0.0555, 0.6069], ["O", 0.998, 0.4622, 0.4629], ["O", 0.8992, 0.2488, 0.579], ["Mg", 0.0554, 0.2711, 0.7237], ["O", 0.3286, 0.043, 0.3806], ["O", 0.299, 0.822, 0.739], ["O", 0.6996, 0.9401, 0.6169], ["O", 0.5761, 0.9507, 0.4416], ["O", 0.46, 0.4015, 0.4948], ["Mg", 0.9261, 0.8115, 0.8242], ["Mg", 0.2964, 0.2704, 0.712], ["Mg", 0.5446, 0.2683, 0.8468], ["Sr", 0.028, 0.6858, 0.4525], ["Mg", 0.7833, 0.7211, 0.3986], ["O", 0.2779, 0.8567, 0.4658], ["Mg", 0.3039, 0.4273, 0.4781], ["O", 0.8906, 0.0638, 0.2451], ["O", 0.4575, 0.5882, 0.8279], ["Mg", 0.6194, 0.48, 0.3311], ["O", 0.6247, 0.2327, 0.4963], ["Mg", 0.4127, 0.8029, 0.4753], ["Mg", 0.3028, 0.855, 0.3926], ["O", 0.8992, 0.133, 0.6896], ["O", 0.4944, 0.369, 0.7198], ["Sr", 0.0378, 0.2962, 0.2762], ["O", 0.945, 0.6308, 0.8721], ["Sr", 0.4662, 0.1923, 0.652], ["O", 0.0377, 0.8894, 0.2624], ["O", 0.5286, 0.3781, 0.5987], ["O", 0.3052, 0.0726, 0.7251], ["O", 0.7555, 0.7235, 0.8588], ["Sr", 0.9521, 0.1252, 0.3956], ["Sr", 0.7894, 0.8422, 0.2877], ["O", 0.0167, 0.6858, 0.5428], ["O", 0.0855, 0.1246, 0.3281], ["Mg", 0.6576, 0.359, 0.7391], ["Mg", 0.358, 0.3055, 0.5636], ["O", 0.8533, 0.9331, 0.7857], ["Sr", 0.6885, 0.4475, 0.535], ["Sr", 0.6812, 0.071, 0.5275], ["Mg", 0.491, 0.6696, 0.4009], ["Sr", 0.3997, 0.6775, 0.745], ["O", 0.6861, 0.4319, 0.8059], ["Mg", 0.7733, 0.2617, 0.3201], ["Mg", 0.3389, 0.6448, 0.8653], ["Mg", 0.4459, 0.447, 0.8791], ["Mg", 0.5931, 0.94, 0.3672], ["O", 0.9815, 0.2147, 0.8497], ["Sr", 0.0524, 0.1859, 0.5216], ["O", 0.6388, 0.0738, 0.316], ["O", 0.4169, 0.9607, 0.6332], ["Sr", 0.6825, 0.0445, 0.2317], ["Mg", 0.2825, 0.1207, 0.7991], ["Sr", 0.202, 0.8166, 0.8284], ["Mg", 0.1828, 0.8742, 0.2367], ["O", 0.6463, 0.7107, 0.4585], ["O", 0.6266, 0.1775, 0.7242], ["Mg", 0.4491, 0.0279, 0.7517], ["O", 0.7248, 0.8737, 0.3728], ["Sr", 0.94, 0.4297, 0.8376], ["Sr", 0.2973, 0.3005, 0.3634], ["O", 0.7315, 0.6785, 0.573], ["Mg", 0.2736, 0.9064, 0.681], ["Mg", 0.7397, 0.552, 0.8663], ["Mg", 0.804, 0.6584, 0.7329], ["O", 0.3595, 0.6109, 0.4566], ["O", 0.1372, 0.6829, 0.2409], ["O", 0.6781, 0.174, 0.8608], ["O", 0.2856, 0.4633, 0.899], ["Sr", 0.514, 0.6433, 0.5396], ["O", 0.7896, 0.6572, 0.3302], ["Sr", 0.0421, 0.9543, 0.7184], ["O", 0.2459, 0.2306, 0.6413], ["O", 0.9368, 0.3176, 0.3554], ["O", 0.1671, 0.2912, 0.436], ["Sr", 0.4745, 0.1473, 0.3151], ["O", 0.4626, 0.682, 0.6521], ["O", 0.2559, 0.106, 0.5454], ["Sr", 0.3918, 0.1217, 0.469], ["Sr", 0.1498, 0.4984, 0.3963], ["O", 0.5144, 0.5147, 0.3815], ["O", 0.1354, 0.1777, 0.7623], ["Sr", 0.2135, 0.3864, 0.8111], ["O", 0.2095, 0.2471, 0.2296], ["Sr", 0.0694, 0.5967, 0.7316], ["Sr", 0.0936, 0.923, 0.3536], ["Sr", 0.3958, 0.2293, 0.2081], ["O", 0.7706, 0.5543, 0.4462], ["O", 0.578, 0.9007, 0.7916], ["Mg", 0.3423, 0.4188, 0.2618], ["O", 0.3894, 0.3112, 0.8245], ["O", 0.1802, 0.5844, 0.8188], ["Sr", 0.2454, 0.4743, 0.636], ["O", 0.8532, 0.0315, 0.482], ["O", 0.9631, 0.0014, 0.5857], ["O", 0.9771, 0.7374, 0.7663], ["Sr", 0.3406, 0.6941, 0.2852], ["Mg", 0.0668, 0.0728, 0.2562], ["O", 0.2555, 0.4127, 0.5492], ["O", 0.1254, 0.7122, 0.3638], ["O", 0.3815, 0.8216, 0.884], ["O", 0.6882, 0.3569, 0.3442], ["O", 0.3895, 0.5675, 0.2169], ["Mg", 0.516, 0.9737, 0.8485], ["O", 0.2534, 0.4621, 0.3148], ["O", 0.3621, 0.024, 0.2387], ["Sr", 0.7079, 0.8876, 0.708], ["Sr", 0.5915, 0.5537, 0.6583], ["O", 0.1088, 0.9771, 0.8317], ["O", 0.9578, 0.3548, 0.756], ["Sr", 0.8467, 0.3211, 0.666], ["Sr", 0.7757, 0.1273, 0.7797], ["Sr", 0.0516, 0.4824, 0.5465], ["O", 0.246, 0.4272, 0.7212], ["Mg", 0.7102, 0.8968, 0.4444], ["Mg", 0.6559, 0.7703, 0.8132], ["Sr", 0.941, 0.5833, 0.3087], ["H", 0.3505, 0.5429, 0.1846], ["H", 0.1229, 0.6359, 0.21], ["H", 0.8134, 0.3626, 0.2243], ["H", 0.5336, 0.7294, 0.2272], ["H", 0.2123, 0.4069, 0.9207], ["H", 0.9574, 0.1879, 0.8836], ["H", 0.7128, 0.1812, 0.8938], ["H", 0.9715, 0.6649, 0.9051]]}, "definitions": "The barrier for holes is the channel's valence edge less the insulator's, and that for electrons is the insulator's conduction edge less the channel's. By our own rule, the glass's valence edge passes over one filled level for every 20 anions, which in oxides usually puts it 0.2 to 0.7 eV under the highest, and with nitrogen can put it further. Its conduction edge passes over up to as many empty levels that are spread over fewer than ten atoms.", "run_times": ["r²SCAN and HSE06 on the channel in our DFT code, 2 runs (3 to 12 atoms): 24 to 45 s each on 16 vCPUs (AMD EPYC, Intel Xeon).", "melt, quench and vibrations of the glass with PET-MAD, 6 runs (116 atoms): 2,060 to 2,735 s each on 4 vCPUs (AMD EPYC).", "r²SCAN relaxation of the glass in our DFT code, 6 runs (116 atoms): 131 to 851 s each on 16 vCPUs (AMD EPYC).", "levels of the glass in our DFT code, once with HSE06 and twice with dielectric-dependent PBE0, 6 runs (116 atoms): 345 to 571 s each on 16 vCPUs (AMD EPYC, Intel Xeon).", "melt and quench of the film with PET-MAD, 16 runs (148 atoms): 2,002 to 3,001 s each on 4 vCPUs (AMD EPYC).", "relaxation of the sheet on the film with PET-MAD and D3, 16 runs (184 atoms): 338 to 1,171 s each on 4 vCPUs (AMD EPYC, Intel Xeon).", "r²SCAN+rVV10 relaxation of the stack in our DFT code, 16 runs (184 atoms): 111 to 440 s each on 16 vCPUs (AMD EPYC, Intel Xeon)."]}